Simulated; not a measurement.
{"formula": "Mg4Co7As6", "space_group": "Im-3m", "property": "electric field gradients and quadrupole couplings", "method": {"name": "r²SCAN", "program": "dft", "known_error": "In our tests on 74 crystals, none a known magnet or with a U, 83 quadrupole couplings lay typically 10% from the measured ones, but small ones can be far off, and in four salts with nearly degenerate d orbitals Fe's Mössbauer splittings were mostly 1.6 to 3 times too large."}, "notes": ["The gradients are for atoms at rest. Vzz is the tensor's principal value of largest size. A coupling is the size of eQVzz/h, for the isotope's tabulated quadrupole moment Q (Stone, IAEA, INDC(NDS)-0833, 2021). A site's number counts its element's sites in the structure's order.", "The remaining notes are on the crystal's structure and ground state.", "r²SCAN puts the magnetic metals Cr, Fe and Co too low in energy beside many of their compounds, so one that has been made can seem unstable, most of all where that element is among its competing phases.", "r²SCAN can give a metal moments that are too large, or that the real one lacks, and can choose the wrong order."], "caution": "Some of these results are doubtful; see the notes after them.", "structure": {"cell": {"a": 7.727}, "sites": [["Mg", "8c", 0.25, 0.25, 0.25], ["Co", "2a", 0, 0, 0], ["Co", "12d", 0.25, 0, 0.5], ["As", "12e", 0.3154, 0, 0]], "relaxed_in": "r²SCAN", "starting_structure": "a guess, made by putting other elements into another crystal's structure, and relaxing or resizing it with learned potentials"}, "values": {"sites": {"Mg": {"Vzz_1e21_V_per_m2": 2.53, "asymmetry": 0.02, "isotope": "25Mg", "quadrupole_coupling_size_MHz": 12.2, "highest_NQR_line_MHz": 3.66}, "Co1": {"Vzz_1e21_V_per_m2": 1.12, "asymmetry": 0.0, "isotope": "59Co", "quadrupole_coupling_size_MHz": 11.4, "highest_NQR_line_MHz": 2.44}, "Co2": {"Vzz_1e21_V_per_m2": 5.75, "asymmetry": 0.13, "isotope": "59Co", "quadrupole_coupling_size_MHz": 58.4, "highest_NQR_line_MHz": 12.5}, "As": {"Vzz_1e21_V_per_m2": 1.4, "asymmetry": 0.85, "Vzz_axis": "along ⟨100⟩", "isotope": "75As", "quadrupole_coupling_size_MHz": 10.5, "highest_NQR_line_MHz": 5.87}}}, "ground_state": {"method": "r²SCAN", "program": "dft", "energy_above_hull_meV_per_atom": 78, "magnetic_order": "ferrimagnetic", "kind_of_order_is_decided_in_this_method": false}, "notes_on_the_results": {"notes": ["By Löwdin's projections, As's p orbital along the axis of Vzz holds 1.37 electrons, and the two across it 1.34 each on average. These counts move charge from anions to cations, so they compare only between sites with like neighbours, and to about 0.03 electron. In our tests an imbalance of under 0.2 electron followed the gradient poorly.", "At Mg, Co1 and Co2, a coarser mesh of k-points may change the gradient by up to a quarter, or by 0.04 × 10²¹ V/m² where it is small.", "The gradients are those of the magnetic state, whose order, uneven filling of the orbitals or slight distortion can give a site a gradient or an asymmetry that the structure's symmetry forbids. Where it makes a site's atoms differ, the largest is given. Vzz runs from +0.09 to +1.40 at As and from +5.45 to +5.75 at Co2. An NQR line leaves out the hyperfine field of that order, which would split it.", "Where the asymmetry is near 1, Vzz's sign and axis say little.", "The remaining notes are on the crystal's structure and ground state.", "The magnetic order is undecided, since the lowest states are too close to rank with confidence.", "A non-collinear magnetic order, of which none was calculated, is likely to be lower.", "In its magnetic order, a distortion strains the crystal by up to 0.3%, which is averaged out in the structure that is given."]}, "run_times": {"this_property": ["r²SCAN single point with electric field gradients, 2 runs (17 atoms, spin-polarised): 76 s (8×8×8 k-mesh) and 98 s (864 k-points) on 16 vCPUs (AMD EPYC).", "r²SCAN single point (17 atoms, 8×8×8 k-mesh, spin-polarised): 74 s on 16 vCPUs (AMD EPYC).", "Together these used 66 vCPU-minutes."]}}